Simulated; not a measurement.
{"formula": "FeNi14Ru", "space_group": "Amm2", "property": "relaxed structure and formation energy", "method": {"name": "r²SCAN", "program": "dft", "known_error": "On magnetic metals in our tests, it missed measured formation enthalpies by 0.08 eV per atom and volumes by 2% on average. Its competing phases and elements may have used any of our builds. Put on one zero, their energies agreed within 0.13 meV per atom in nine of ten, but about one magnetic run in fifty ended in another state."}, "notes": ["A learned potential took the relaxation's first steps, and DFT finished it. No distortion of lower symmetry was looked for, except any that an order of spins or orbitals brings, so the crystal may be unstable against one.", "The hull is built from a list of measured and predicted phases of these elements, in the same method. Most of those were relaxed by a learned potential and then loosely by DFT, which in a few left the potential's cell as it was.", "In our tests the cohesive energies of 22 transition metals missed by 0.4 eV per atom on average, and a compound carries its elements' errors in proportion.", "The states at the Fermi level are averaged over about 0.1 eV.", "A label such as Ni1 counts that element's sites, in the structure's order.", "The formation energy is relative to ferromagnetic bcc Fe, ferromagnetic fcc Ni and hcp Ru.", "Our list of phases has no other structure of this formula, so none was compared.", "r²SCAN puts the magnetic metals Cr, Fe and Co too low in energy beside many of their compounds, so one that has been made can seem unstable, most of all where that element is among its competing phases. In our tests, the formation energies of CoSb, Co₂P, Zr₂Co, HfCo₂, FeGe, FeSi and Cr₃Si lay about 0.1 to 0.2 eV per atom above measured ones, but those of Pt's alloys with Cr or Fe (CrPt₃, FePt, FePt₃ and Fe₃Pt) lay about as far below.", "The calculation leaves out spin–orbit coupling, which is strong on Ru, and can change or remove the moments, and with them the order and any gap.", "r²SCAN can give a metal moments that are too large, or that the real one lacks, and can choose the wrong order."], "structure": {"cell": {"a": 8.127, "b": 4.974, "c": 8.624}, "sites": [["Fe", "2a", 0, 0, 0], ["Ni", "2b", 0.5, 0, 0.1682], ["Ni", "2b", 0.5, 0, 0.6678], ["Ni", "4c", 0.2501, 0, 0.8364], ["Ni", "4c", 0.2528, 0, 0.3346], ["Ni", "4d", 0, 0.2483, 0.2492], ["Ni", "4e", 0.5, 0.2502, 0.9166], ["Ni", "8f", 0.2534, 0.2477, 0.0857], ["Ru", "2a", 0, 0, 0.4995]], "relaxed_in": "r²SCAN", "before_relaxation": {"source": "a calculated one from the Alexandria database", "space_group": "Amm2", "cell": {"a": 8.204, "b": 5.013, "c": 8.704}, "sites": [["Fe", "2a", 0, 0, 0], ["Ni", "2b", 0.5, 0, 0.1663], ["Ni", "2b", 0.5, 0, 0.6666], ["Ni", "4c", 0.2495, 0, 0.8338], ["Ni", "4c", 0.2525, 0, 0.3327], ["Ni", "4d", 0, 0.2489, 0.2489], ["Ni", "4e", 0.5, 0.2498, 0.9163], ["Ni", "8f", 0.2522, 0.2485, 0.0834], ["Ru", "2a", 0, 0, 0.499]]}}, "values": {"formation_energy_eV_per_atom": 0.03, "energy_above_hull_meV_per_atom": 64, "cohesive_energy_eV_per_atom": 4.73, "band_gap_eV": 0.0, "states_at_fermi_level_per_eV_per_atom": 1.02, "unenhanced_sommerfeld_coefficient_mJ_per_K2_per_mol_of_atoms": 2.42, "density_g_per_cm3": 9.32, "volume_Å3_per_atom": 10.89, "magnetic_order": "ferromagnetic", "kind_of_order_is_decided_in_this_method": true, "net_moment_μB_per_formula_unit": 14.44, "dimensions_of_bonding": 3, "is_polar": true, "nearest_neighbours_Å": {"Ni–Ni": 2.46, "Fe–Ni": 2.47, "Fe–Ru": 2.49}, "neighbours": {"Fe": "10 Ni at 2.47 to 2.51 Å and 2 Ru at 2.49 Å [anticuboctahedron]", "Ni1, Ni2 and Ni6": "12 Ni at 2.46 to 2.50 Å [anticuboctahedron]", "Ni3": "1 Fe at 2.47 Å and 11 Ni (4 at 2.48, 2 at 2.49 and 5 at 2.50 Å) [cuboctahedron]", "Ni4": "11 Ni at 2.47 to 2.51 Å and 1 Ru at 2.50 Å [cuboctahedron]", "Ni5": "8 Ni (1 at 2.47, 5 at 2.50 and 2 at 2.51 Å), 2 Fe at 2.48 and 2.50 Å and 2 Ru at 2.49 Å [anticuboctahedron]", "Ni7": "10 Ni at 2.46 to 2.51 Å, 1 Fe at 2.51 Å and 1 Ru at 2.52 Å [cuboctahedron]", "Ru": "2 Fe at 2.49 Å and 10 Ni (4 at 2.49, 2 at 2.50 and 4 at 2.52 Å) [anticuboctahedron]"}, "lowest_mixture_of_other_formulas": [{"formula": "FeNi8", "space_group": "I4/mmm", "share_of_atoms": 0.562, "formation_energy_eV_per_atom": -0.06, "structure_is_from": "Alexandria"}, {"formula": "Ni", "share_of_atoms": 0.375}, {"formula": "Ru", "share_of_atoms": 0.062}], "energy_above_that_mixture_meV_per_atom": 64}, "run_times": {"relaxation_and_ground_state": ["The learned potential PET-OMat, first guess at the structure, which DFT may not use (16 atoms): 13 s on 4 vCPUs (AMD EPYC).", "r²SCAN single point, 2 runs (16 atoms): 36 s (180 k-points, light settings) and 63 s (48 k-points, spin-polarised) on 4 vCPUs (Intel Xeon).", "r²SCAN single point, 10 runs (spin-polarised): from 26 s (16 atoms, 180 k-points, light settings) to 12 min (64 atoms, 120 k-points) on 16 vCPUs, summing to 28 min.", "r²SCAN relaxation, 4 runs (spin-polarised): from 47 s (16 atoms, 256 k-points, 5 steps) to 9.2 min (64 atoms, 64 k-points, 5 steps) on 16 vCPUs (Intel Xeon), summing to 18 min.", "r²SCAN single point, 2 runs (32 atoms, spin-polarised, light settings): 2.3 min (96 k-points) and 3.8 min (90 k-points) on 16 vCPUs (Intel Xeon).", "r²SCAN single point with band energies (16 atoms, 1,296 k-points, bands at 223 k-points, spin-polarised): 5.5 min on 16 vCPUs (Intel Xeon).", "Together these used 16 vCPU-hours."]}}